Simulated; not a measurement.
{"formula": "SrRuO4", "space_group": "I4_1/a", "property": "pair of antisites", "of": {"defect": "Ru and Sr on each other's sites", "ends_as": "another defect, in which an exchanged atom lies far from the site that it was given", "charge": 0}, "method": {"name": "r²SCAN supercell, relaxed in a fixed cell", "program": "our DFT code", "known_error": "It wasn't checked against measurement; in our tests larger cells changed it by up to 0.52 eV, and may change it by more where the two atoms aren't neighbours or leave their sites."}, "notes": ["Two nearby atoms of unlike elements, from among Ru and Sr, were exchanged in an antiferromagnetic supercell of 72 atoms that repeats every 10.4 Å, and all atoms were relaxed in the fixed cell.", "Only the neutral defect was calculated, though in a crystal with a gap a charged one may cost less.", "The remaining notes are on the crystal's structure and ground state.", "r²SCAN can choose the wrong magnetic order, or give one to a crystal that really has none."], "caution": "The crystal's structure or ground state is in some doubt; see the notes after the results.", "values": {"energy_to_exchange_two_nearby_atoms_eV": 3.16}, "structure": {"origin_choice": 2, "cell": {"a": 5.379, "c": 12.095}, "sites": [["Sr", "4a", 0, 0.25, 0.125], ["Ru", "4b", 0, 0.25, 0.625], ["O", "16f", 0.1367, 0.0101, 0.7052]], "relaxed_in": "r²SCAN", "starting_structure": "a calculated one from the Open Quantum Materials Database"}, "ground_state": {"method": "r²SCAN", "program": "our DFT code", "energy_above_hull_meV_per_atom": 0, "magnetic_order": "antiferromagnetic"}, "notes_on_the_results": {"notes": ["The cheapest pair is Ru–Sr (4.05 Å), whose exchange takes 3.16 eV.", "The exchanged Ru ends 1.2 Å from the site that it was given, so the energy is that of what the swap turns into, and not of a plain pair of antisites. The distances that shorten by 0.4 Å or more, to under 3.6 Å, are 2 O–Ru from 2.59 to 1.77 Å, 2 O–Ru from 3.11 to 1.92 Å, 2 O–Ru from 2.59 to 1.96 Å, 1 O–Ru from 3.11 to 2.01 Å, 1 O–Ru from 2.59 to 2.04 Å, 1 Ru–Sr from 3.80 to 3.39 Å and 34 more, which may include new bonds. In all, 4 Ru and 7 O move by 0.6 to 1.3 Å.", "The exchanged atoms' moments: Ru −0.4 μB, against −0.8 on its own site. Each is counted in a sphere whose size follows the atom's shortest bond, so part of a change can come from that. It has a net moment of 1.86 μB. The crystal's gap in r²SCAN is 0.89 eV, and the swap leaves 3.0 empty states in it, about 0.5 eV above the valence band, and 1.0 empty states about 0.1 eV above the valence band. Further empty levels lie down to about 0.2 eV under the conduction band.", "One Sr lies 6.7 Å away, about as far as the supercell reaches, yet its bond to one O, which is 4.2 Å from the defect, goes from 2.59 to 2.49 Å. So the distortion may be that of the defect and its copies together, and a lone one's may differ. A learned potential (PET-OMat) gave DFT its first guesses, and found no other low minimum by pushing the atoms around this pair, leaving aside any in which it goes back. Also relaxed: Ru–Sr (3.80 Å) from a pushed guess, 0.76 eV higher; another Ru–Sr (4.05 Å), 0.85 eV higher; Ru–Sr (3.80 Å) from its first guess, 1.05 eV higher. A further pair was relaxed only with that potential, which puts another Ru–Sr (3.80 Å) higher, though it can misrank them.", "The remaining notes are on the crystal's structure and ground state.", "An estimate puts this formula's other structure higher. It rests on a stored DFT result in VASP's r²SCAN, shifted by a fit to the scale of our DFT code's r²SCAN. Only the shift depends on a structure that a learned potential relaxed.", "Without a U, the gap in r²SCAN of a compound with moments on an open d shell can be several times too narrow.", "The ground state leaves out spin–orbit coupling, which is strong on Ru, and can change or remove the moments, and with them the order and any gap."]}, "run_times": {"this_property": ["The learned potential PET-OMat, relaxations of a supercell with an antisite pair, 2 runs (72 atoms, 2 defect positions): 1.8 to 2.8 min each on 16 vCPUs (AMD EPYC).", "Our DFT code, r²SCAN relaxation in a fixed cell, 5 runs (72 atoms, 12 k-points, spin-polarised): from 2.0 min (7 steps) to 7.2 min (20 steps) on 16 vCPUs (AMD EPYC), summing to 20 min.", "Our DFT code, r²SCAN single point, 10 runs (72 atoms, spin-polarised): from 62 s (12 k-points) to 4.2 min (45 k-points) on 16 vCPUs (AMD EPYC), summing to 19 min.", "Our DFT code, r²SCAN single point, 5 runs (spin-polarised): from 48 s (24 atoms, 36 k-points) to 7.8 min (72 atoms, 12 k-points) on 4 vCPUs (Intel Xeon), summing to 24 min.", "Our DFT code, r²SCAN single point (72 atoms, 45 k-points, spin-polarised): 6.2 min on 16 vCPUs (Intel Xeon).", "Our DFT code, r²SCAN relaxation in a fixed cell, 2 runs (72 atoms, 12 k-points, spin-polarised): 4.6 min (10 steps) and 5.4 min (8 steps) on 16 vCPUs (Intel Xeon).", "Together these used 18 vCPU-hours.", "Its runs, timed or not, include those on the perfect crystal."]}}